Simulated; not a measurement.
{"formula": "Cr2Pd8Si", "space_group": "Immm", "property": "Bader charges", "method": {"name": "r²SCAN, with Bader's analysis of the density", "program": "our DFT code", "known_error": "In our tests on over 100 crystals, our DFT code's and VASP's mean charges of an element differed by 0.01 e in the median, and by about 0.3 e at most, in perchlorates, where our DFT code's match a calculation with all the electrons."}, "notes": ["Sites are numbered by element in the order of the structure's list, and are given only where an element's atoms differ by 0.05 e or more.", "A Bader charge is not an oxidation state: in a salt it's usually smaller, and in an alloy it also counts how the atoms share the space.", "Our own script averages the atoms' charges, and gives any maximum of the density on a bond between two like atoms of a non-metal or metalloid to those atoms.", "Electrons between the atoms, as in an electride, count as an atom's unless the density has a maximum there.", "The remaining notes are on the crystal's structure and ground state.", "r²SCAN puts the magnetic metals Cr, Fe and Co too low in energy beside many of their compounds, so one that has been made can seem unstable, most of all where that element is among its competing phases.", "A non-collinear magnetic order, of which none was calculated, may be lower.", "r²SCAN can give a metal moments that are too large, or that the real one lacks, and can choose the wrong order."], "caution": "The crystal's structure or ground state is in some doubt; see the notes after the results.", "structure": {"cell": {"a": 4.426, "b": 5.638, "c": 13.232}, "sites": [["Cr", "4i", 0, 0, 0.1897], ["Pd", "4g", 0, 0.2479, 0], ["Pd", "4j", 0.5, 0, 0.3149], ["Pd", "8l", 0, 0.2607, 0.3657], ["Si", "2c", 0.5, 0.5, 0]], "relaxed_in": "r²SCAN", "starting_structure": "a calculated one from the Alexandria database"}, "values": {"mean_charges_e": {"Cr": 0.98, "Pd": -0.41, "Si": 1.28}, "charges_of_unlike_sites_e": {"Pd1": -0.26, "Pd2": -0.33, "Pd3": -0.52}, "mean_basin_volumes_Å3": {"Cr": 10.9, "Pd": 16.8, "Si": 9.0}}, "ground_state": {"method": "r²SCAN", "program": "our DFT code", "energy_above_hull_meV_per_atom": 67, "magnetic_order": "antiferromagnetic"}, "notes_on_the_results": {"notes": ["The remaining notes are on the crystal's structure and ground state.", "In its magnetic order, a distortion strains the crystal by up to 0.5% and shifts atoms by up to 0.02 Å, which is averaged out in the structure that is given."]}, "run_times": {"this_property": ["Our DFT code, r²SCAN single point with Bader charges (22 atoms, 288 k-points, spin-polarised): 1.7 min on 16 vCPUs (Intel Xeon)."]}}